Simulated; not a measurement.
{"formula": "Sc2Hf2BiSb", "space_group": "I4mm", "property": "Mössbauer parameters", "of": {"nucleus": "121Sb"}, "method": {"name": "r²SCAN", "program": "dft", "known_error": "In our tests its isomer shifts missed 16 measured ones by 0.5 mm/s on average, and its quadrupole couplings missed 83 measured ones of various elements, three of them Sb's, by 10% in the median."}, "notes": ["The parameters are for atoms at rest. Velocities are for the γ ray of 37.13 keV. The coupling is eQVzz, for the ground level's tabulated quadrupole moment Q of −543 mb (Stone, IAEA, INDC(NDS)-0833, 2021).", "The isomer shift is against InSb, from the density at the nucleus by a straight line that is fitted to the measured shifts of 16 sites. In our tests that line put InSb itself at +0.47 mm/s, and not at zero. How well it ranks similar crystals hasn't been tested.", "Spin–orbit coupling is left out, which can move the gradients at and beside Hf, Bi and Sb. In our tests it moved some heavy elements' by next to nothing, and Bi's in Bi₂Se₃ by over half."], "structure": {"cell": {"a": 4.183, "c": 15.956}, "sites": [["Sc", "2a", 0, 0, 0], ["Sc", "2a", 0, 0, 0.3446], ["Hf", "4b", 0, 0.5, 0.1672], ["Bi", "2a", 0, 0, 0.8115], ["Sb", "2a", 0, 0, 0.5299]], "relaxed_in": "r²SCAN", "starting_structure": "a calculated one from the Open Quantum Materials Database"}, "values": {"sites": {"Sb": {"isomer_shift_mm_per_s": 2.23, "quadrupole_coupling_mm_per_s": 0.53, "Vzz_1e21_V_per_m2": -1.2, "asymmetry": 0, "Vzz_axis": "along c (towards a neighbouring Sc)"}}}, "ground_state": {"method": "r²SCAN", "program": "dft", "energy_above_hull_meV_per_atom": 84, "magnetic_order": "none"}, "notes_on_the_results": {"notes": ["By Löwdin's projections, Sb's valence shell holds 1.49 s and 3.91 p electrons, of which the p orbital along the axis of Vzz holds 1.32 electrons, and the two across it 1.30 each on average. These counts move charge from anions to cations, so they compare only between sites with like neighbours, and to about 0.03 electron. In our tests an imbalance of under 0.2 electron followed the gradient poorly. In a few test crystals an s electron was worth about −19 mm/s of shift, and a p electron +1."]}, "run_times": {"this_property": ["r²SCAN single point with electric field gradients (6 atoms, 3,087 k-points): 17 s on 16 vCPUs (AMD EPYC).", "r²SCAN single point with electric field gradients (6 atoms, 1,600 k-points): 42 s on 4 vCPUs (AMD EPYC).", "r²SCAN single point (6 atoms, 800 k-points): 32 s on 4 vCPUs (AMD EPYC).", "Together these used 9.5 vCPU-minutes."]}}